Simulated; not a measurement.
{"formula": "ZrCo5Zn7", "space_group": "Imm2", "property": "orbital make-up of the electronic states", "method": {"name": "r²SCAN, with Löwdin's projections of the states", "program": "our DFT code", "known_error": "In our tests on 61 crystals, our DFT code and VASP agreed within 0.05 eV on a centre and 1 point on a share nine times in ten, but another choice of orbitals often changes a share by 10 to 60% of itself, and typically moves a centre by 0.1 eV, or by 0.3 for an early metal's d and 0.7 for a metal's p."}, "notes": ["Our DFT code projects the states on free atoms' orbitals, made orthogonal by Löwdin's method, and our own script averages over energy, so counts and shares are approximate.", "A shell's centre is the mean energy of the middle 80% of its filled states, over all its element's atoms, and its marks are the means around their 10% and 90% points. Its count includes its share of the bonds, so a formally empty shell has one too.", "In our tests against measurement (in arXiv:1505.05245 and arXiv:2007.11150), r²SCAN put the d states of Zn and Cd 1.6 to 3.2 eV too high.", "Energies are from the Fermi level, and states are counted down to −12 eV, or −17 for Zr 4d and Zn 3d. A shell may have gaps between its marks, so its centre is a mean and needn't be a level. Weight in a distant band can pull a mark far out, and the centre too.", "Densities of states are of both spins, and are converged to about 5%, except beside narrow peaks and in dips. Those at the Fermi level are averaged over about 0.1 eV, so beside a steep edge they take in its tail.", "The rest of the states lies in shells that aren't named, such as most elements' outer s, or in no orbital, as between the atoms. Most metals' empty p shells aren't projected on, so their neighbours' counts and shares take in part of that weight.", "The remaining notes are on the crystal's structure and ground state.", "r²SCAN puts the magnetic metals Cr, Fe and Co too low in energy beside many of their compounds, so one that has been made can seem unstable, most of all where that element is among its competing phases.", "r²SCAN can give a metal moments that are too large, or that the real one lacks, and can choose the wrong order."], "structure": {"cell": {"a": 4.825, "b": 8.464, "c": 8.497}, "sites": [["Zr", "2a", 0, 0, 0], ["Co", "2b", 0, 0.5, 0.3001], ["Co", "8e", 0.2465, 0.2425, 0.7843], ["Zn", "2a", 0, 0, 0.3485], ["Zn", "2a", 0, 0, 0.6712], ["Zn", "2b", 0, 0.5, 0.7496], ["Zn", "4d", 0, 0.2912, 0.5312], ["Zn", "4d", 0, 0.3433, 0.0338]], "relaxed_in": "r²SCAN", "starting_structure": "a calculated one from the Alexandria database"}, "values": {"filled_shells": {"Zr 4d": {"electrons_per_atom": 3.5, "centre_eV": -2.31, "lower_mark_eV": -6.0, "upper_mark_eV": -0.4}, "Co 3d": {"electrons_per_atom": 7.9, "centre_eV": -2.54, "lower_mark_eV": -4.4, "upper_mark_eV": -0.9}, "Zn 3d": {"electrons_per_atom": 10.0, "centre_eV": -7.54, "lower_mark_eV": -8.0, "upper_mark_eV": -7.0}}, "states_at_the_fermi_level_per_eV_per_atom": 0.47, "mean_states_per_eV_per_atom_in_ranges_from_the_fermi_level": {"−1.5 to 0 eV": 0.65, "−0.3 to 0 eV": 0.35, "0 to 0.3 eV": 0.57, "0 to 1.5 eV": 0.66}, "shares_at_the_fermi_level_percent": {"Co 3d": 54, "Zr 4d": 15, "Zn 3d": 1, "the rest": 31}, "states_at_the_fermi_level_per_eV_per_atom_of_its_element": {"Zr 4d": 0.89, "Co 3d": 0.66, "Zn 3d": 0.011}}, "ground_state": {"method": "r²SCAN", "program": "our DFT code", "energy_above_hull_meV_per_atom": 21, "magnetic_order": "ferromagnetic"}, "notes_on_the_results": {"notes": ["Within 1.5 eV of the Fermi level the density of states, per eV and atom and averaged over about 0.1 eV, is highest (1.17) at +1.00 eV. It stays above half of that from +0.78 to +1.28 eV. Within 1.5 eV of the Fermi level it is lowest (0.32) at −0.15 eV."]}, "run_times": {"this_property": ["Our DFT code, r²SCAN single point with density of states (13 atoms, 9×9×9 k-mesh, 16×16×16 k-mesh for the density of states, spin-polarised): 5.5 min on 16 vCPUs (AMD EPYC)."]}}